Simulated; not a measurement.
{"formula": "RbRuCl6", "space_group": "R-3m", "property": "band gap", "method": {"name": "HSE06, without phonons or spin–orbit coupling", "program": "dft", "known_error": "In our one test on a magnet of a 4d or 5d metal HSE06's gap was about 2 eV wider than the measured one, and in 44 magnetic insulators of 3d metals it missed by 0.7 eV on average."}, "notes": ["Whether the gap is direct is judged in the zone of the magnetic cell, which is twice as large as the crystal's primitive cell and folds its bands.", "The remaining notes are on the crystal's structure and ground state.", "r²SCAN+rVV10 can choose the wrong magnetic order, or give one to a crystal that really has none."], "caution": "The crystal's structure or ground state is in some doubt; see the notes after the results.", "structure": {"cell": {"a": 9.354, "c": 8.361}, "sites": [["Rb", "3a", 0, 0, 0], ["Ru", "3b", 0, 0, 0.5], ["Cl", "18h", 0.1158, 0.8842, 0.6598]], "relaxed_in": "r²SCAN+rVV10", "starting_structure": "a calculated one, made by putting other elements into a structure from the Materials Project or the Crystallography Open Database and relaxing it with the learned potential PET-OMat"}, "values": {"band_gap_eV": 1.57, "gap_type": "indirect", "least_direct_gap_eV": 1.62}, "ground_state": {"method": "r²SCAN+rVV10", "program": "dft", "energy_above_hull_meV_per_atom": 25, "band_gap_eV": 0.76, "magnetic_order": "antiferromagnetic"}, "notes_on_the_results": {"notes": ["The remaining notes are on the crystal's structure and ground state.", "The crystal lies 25 meV per atom above another structure of this formula, one from our own calculations in space group C2/c.", "The ground state leaves out spin–orbit coupling, which is strong on Ru, and can change or remove the moments, and with them the order and any gap."]}, "run_times": {"this_property": ["HSE06 single point with band energies (16 atoms, 3×3×3 k-mesh, bands at 3 k-points, spin-polarised): 53 s on 16 vCPUs (AMD EPYC)."]}}